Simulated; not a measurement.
{"formula": "Sc4PtGa3", "space_group": "Pmm2", "property": "relaxed structure and formation energy", "method": {"name": "r²SCAN", "program": "dft", "known_error": "On alloys and other crystals with few anions or none in our tests, it missed measured formation enthalpies by 0.05 eV per atom and volumes by 1.5% on average. Its competing phases and elements may have used one too. Put on one zero, their energies agreed within 0.13 meV per atom in nine of ten, but about one magnetic run in fifty ended in another state."}, "notes": ["A learned potential took the relaxation's first steps, and DFT finished it. No distortion of lower symmetry was looked for, except any that an order of spins or orbitals brings, so the crystal may be unstable against one.", "The values with spin–orbit coupling rest on a further run, with no atom moved. All the others leave it out.", "The hull is built from a list of measured and predicted phases of these elements, in the same method. Most of those were relaxed by a learned potential and then loosely by DFT, which in a few left the potential's cell as it was.", "In our tests the cohesive energies of 22 transition metals missed by 0.4 eV per atom on average, and a compound carries its elements' errors in proportion.", "The states at the Fermi level are averaged over about 0.1 eV.", "A label such as Sc1 counts that element's sites, in the structure's order.", "The formation energy is relative to hcp Sc (ferromagnetic in r²SCAN, unlike the real metal; the moments lower that metal by about 40 meV per Sc atom), fcc Pt and α-Ga.", "Our list of phases has no other structure of this formula, so none was compared."], "values": {"formation_energy_eV_per_atom": -0.84, "energy_above_hull_meV_per_atom": 20, "cohesive_energy_eV_per_atom": 4.63, "band_gap_eV": 0.0, "states_at_fermi_level_per_eV_per_atom": 0.57, "unenhanced_sommerfeld_coefficient_mJ_per_K2_per_mol_of_atoms": 1.34, "density_g_per_cm3": 6.28, "volume_Å3_per_atom": 19.31, "magnetic_order": "none", "formation_energy_with_spin_orbit_eV_per_atom": -0.837, "band_gap_with_spin_orbit_eV": 0.0, "states_at_fermi_level_with_spin_orbit_per_eV_per_atom": 0.57, "dimensions_of_bonding": 3, "is_polar": true, "nearest_neighbours_Å": {"Ga–Ga": 2.63, "Pt–Ga": 2.7, "Sc–Pt": 2.74, "Sc–Ga": 2.79}, "neighbours": {"Sc1": "1 Pt at 2.74 Å, 6 Ga (4 at 2.86 and 2 at 3.01 Å) and 6 Sc (4 at 3.45 and 2 at 3.54 Å)", "Sc2": "7 Ga (1 at 2.79, 4 at 2.84 and 2 at 2.95 Å) and 6 Sc (2 at 3.54 and 4 at 3.55 Å)", "Sc3": "5 Ga (4 at 2.79 and 1 at 3.01 Å), 2 Pt at 2.87 Å and 8 Sc (2 at 3.54, 4 at 3.55 and 2 at 3.56 Å)", "Sc4": "4 Pt at 2.81 Å, 3 Ga at 2.94 Å and 8 Sc (4 at 3.45, 2 at 3.54 and 2 at 3.56 Å)", "Pt": "2 Ga at 2.70 Å and 7 Sc (1 at 2.74, 4 at 2.81 and 2 at 2.87 Å)", "Ga1": "2 Pt at 2.70 Å and 7 Sc (5 at 2.79 and 2 at 2.94 Å)", "Ga2 and Ga3": "2 Ga at 2.63 Å and 7 Sc at 2.84 to 3.01 Å"}, "shortest_distances_of_other_pairs_Å": {"Pt–Pt": 3.54}, "lowest_mixture_of_other_formulas": [{"formula": "ScGa", "space_group": "Cmcm", "share_of_atoms": 0.5, "formation_energy_eV_per_atom": -0.683, "structure_is_from": "the Materials Project"}, {"formula": "Sc2PtGa", "space_group": "P2_1/m", "share_of_atoms": 0.5, "formation_energy_eV_per_atom": -1.037, "structure_is_by_analogy": true}], "energy_above_that_mixture_meV_per_atom": 20}, "structure": {"cell": {"a": 3.542, "b": 4.175, "c": 10.446}, "sites": [["Sc", "1a", 0, 0, 0], ["Sc", "1b", 0, 0.5, 0.3064], ["Sc", "1c", 0.5, 0, 0.5221], ["Sc", "1d", 0.5, 0.5, 0.7984], ["Pt", "1a", 0, 0, 0.7379], ["Ga", "1b", 0, 0.5, 0.5732], ["Ga", "1c", 0.5, 0, 0.2335], ["Ga", "1d", 0.5, 0.5, 0.0802]], "relaxed_in": "r²SCAN", "before_relaxation": {"source": "a calculated one from the Open Quantum Materials Database", "space_group": "Pmm2", "cell": {"a": 3.5, "b": 4.231, "c": 10.503}, "sites": [["Sc", "1a", 0, 0, 0], ["Sc", "1b", 0, 0.5, 0.3093], ["Sc", "1c", 0.5, 0, 0.5211], ["Sc", "1d", 0.5, 0.5, 0.8008], ["Pt", "1a", 0, 0, 0.7384], ["Ga", "1b", 0, 0.5, 0.5747], ["Ga", "1c", 0.5, 0, 0.2356], ["Ga", "1d", 0.5, 0.5, 0.0802]]}}, "notes_on_the_results": {"notes": ["The relaxed crystal is itself among the listed phases, one from OQMD.", "No lower state came from starting with parallel or opposed spins."]}, "run_times": {"relaxation_and_ground_state": ["The learned potential PET-MAD, first guess at the structure, which DFT may not use (8 atoms): 11 s on 4 vCPUs (AMD EPYC).", "r²SCAN single point, 10 runs (8 atoms): from 18 s (200 k-points, light settings) to 55 s (210 k-points, spin-polarised, light settings) on 4 vCPUs (AMD EPYC), summing to 6.6 min.", "r²SCAN single point, 2 runs (16 atoms, 100 k-points, spin-polarised, light settings): 33 to 35 s each on 16 vCPUs (AMD EPYC).", "r²SCAN relaxation, 2 runs (8 atoms): 15 s (252 k-points, 7 steps) and 25 s (560 k-points, 5 steps) on 16 vCPUs (AMD EPYC).", "r²SCAN single point with band energies (8 atoms, 294 k-points, bands at 270 k-points): 24 s on 16 vCPUs (AMD EPYC).", "r²SCAN single point with density of states (8 atoms, 120 k-points, 960-point k-mesh for the density of states): 38 s on 4 vCPUs (AMD EPYC).", "r²SCAN+SOC single point with density of states (8 atoms, 120 k-points, 960-point k-mesh for the density of states): 40 s on 16 vCPUs (AMD EPYC).", "Together these used 76 vCPU-minutes."]}}